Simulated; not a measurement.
{"formula": "La4As3S", "space_group": "Cmmm", "property": "Bader charges", "method": {"name": "r²SCAN+rVV10, with Bader's analysis of the density", "program": "our DFT code", "known_error": "In our tests on over 100 crystals, our DFT code's and VASP's mean charges of an element differed by 0.01 e in the median, and by about 0.3 e at most, in perchlorates, where our DFT code's match a calculation with all the electrons."}, "notes": ["A Bader charge is not an oxidation state: in a salt it's usually smaller, and in an alloy it also counts how the atoms share the space.", "Our own script averages the atoms' charges, and gives any maximum of the density on a bond between two like atoms of a non-metal or metalloid to those atoms.", "Electrons between the atoms, as in an electride, count as an atom's unless the density has a maximum there."], "structure": {"cell": {"a": 8.624, "b": 12.204, "c": 4.316}, "sites": [["La", "4g", 0.2504, 0, 0], ["La", "4j", 0, 0.2498, 0.5], ["As", "2c", 0.5, 0, 0.5], ["As", "4e", 0.25, 0.25, 0], ["S", "2d", 0, 0, 0.5]], "relaxed_in": "r²SCAN+rVV10", "starting_structure": "a calculated one from the Alexandria database"}, "values": {"mean_charges_e": {"La": 1.66, "As": -1.72, "S": -1.46}, "mean_basin_volumes_Å3": {"La": 22.9, "As": 34.9, "S": 30.7}}, "ground_state": {"method": "r²SCAN+rVV10", "program": "our DFT code", "energy_above_hull_meV_per_atom": 3, "magnetic_order": "none"}, "run_times": {"this_property": ["Our DFT code, r²SCAN+rVV10 single point with Bader charges (8 atoms, 384 k-points): 34 s on 4 vCPUs (AMD EPYC)."]}}